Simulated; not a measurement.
{"material": "Si₀.₇₅Ge₀.₂₅/Si₀.₂₁₈₇₅Ge₀.₇₈₁₂₅ on Si₀.₂₅Ge₀.₇₅(001)", "family": "junctions of silicon, germanium and tin", "design": {"substrate": "Si0.25Ge0.75", "face": "001", "first": "Si0.75Ge0.25", "second": "Si0.21875Ge0.78125"}, "junction": "Si₀.₇₅Ge₀.₂₅/Si₀.₂₁₈₇₅Ge₀.₇₈₁₂₅ on Si₀.₂₅Ge₀.₇₅(001)", "substrate": "Si0.25Ge0.75", "face": "001", "method": "VASP. Each layer is strained to the substrate's lattice and relaxed in r²SCAN+rVV10. Its band edges are HSE06's, plus the shift that spin–orbit coupling gives the valence edge in r²SCAN. A superlattice of the two, relaxed in r²SCAN, lines them up. An alloy's conduction edge is the centre of its lowest unfolded valley. Its valence edge comes from the centre of its cell's three top levels, split again by the standard three-band formula, with its parents' calculated splitting under this strain and the cell's own strength of spin–orbit coupling.", "check_against_measurements": {"summary": "Against 19 measured junctions on (001), the barrier for holes missed by 0.10 eV on average, which passed narrowly. Most were measured by only one laboratory each, 17 have pure silicon as one side, and only three differ in tin, by up to 10%. The four barriers for electrons all join silicon to alloys with at most 35% germanium, so those in germanium-rich or tin alloys are unchecked, as are junctions of germanium with its tin alloys, the (110) face and the gaps.", "properties": {"barrier for holes": {"bar": "met", "least_change_taken_as_resolved": "0.2 eV"}, "barrier for electrons": {"bar": "missed, with only four measured junctions against the six needed, though those were 0.05 eV off on average", "least_change_taken_as_resolved": "0.2 eV"}}}, "limits": "The atoms are at rest and the interfaces abrupt. Each layer is taken as coherent and uniform, whether or not it could be grown so. This method's gaps are mostly too small, by up to about 0.3 eV in cubic III–V compounds, 0.5 in cubic II–VI ones and 0.9 in ZnO, so it can close a narrow gap that is really open. Against the centre of the top levels in cells of 256 atoms, in r²SCAN without spin–orbit coupling, an alloy's valence edge was mostly within 0.04 eV, but up to 0.12 too low in alloys of very unlike anions, whose highest, partly localised level lay up to 0.18 above it. The small cell also mixes the valleys, so the conduction edge can lie 0.3 eV above the cell's lowest level, and is then uncertain by about 0.1.", "definition": "A barrier is the step in energy that a carrier meets in passing from the first layer into the second, as the mean of the superlattice's two interfaces. For electrons it is the second layer's conduction edge less the first's, and for holes the first layer's valence edge less the second's.", "barriers_eV": {"HSE06": {"electrons": 0.541, "holes": -0.235}, "HSE06 with spin–orbit coupling": {"electrons": 0.541, "holes": -0.306}}, "alignment_as_calculated": "of type II, with electrons in the first layer and holes in the second, whose edges lie 0.40 eV apart", "first_layer": {"material": "Si0.75Ge0.25", "cell": "one special quasirandom structure of 32 atoms", "unstrained_a_by_Vegards_law_A": 5.486, "mean_strain_in_plane_percent": 2.01, "strain_along_growth_axis_percent": -1.72, "mean_tensile_stress_in_plane_GPa": 3.5, "mean_bond_lengths_A": {"Ge–Ge": 2.45, "Si–Ge": 2.41, "Si–Si": 2.377}, "band_gap_eV": {"HSE06": 0.713, "HSE06 with spin–orbit coupling": 0.704}, "HSE06_valleys_above_conduction_edge_eV": {"Δ": [0.35, 0.36, 0.0], "X": [0.43, 0.46, 0.16], "L": [0.82, 0.83, 0.82, 0.83], "Γ": [2.16]}, "splitting_of_top_two_valence_bands_from_its_parents_under_this_strain_eV": 0.227, "small_cells_own_highest_level_above_the_valence_edge_eV": 0.003, "structure_before_relaxing": {"cell_A": [[7.914, 0.0, 0.0], [0.0, 7.914, 0.0], [0.0, 0.0, 10.769]], "symbols": ["Si", "Si", "Si", "Ge", "Ge", "Si", "Si", "Si", "Si", "Si", "Si", "Si", "Ge", "Si", "Ge", "Si", "Si", "Si", "Si", "Si", "Ge", "Si", "Si", "Si", "Si", "Ge", "Ge", "Si", "Si", "Ge", "Si", "Si"], "positions_A": [[0.0, 0.0, 0.673], [1.978, 0.0, 2.019], [1.978, 1.978, 3.365], [0.0, 1.978, 4.712], [0.0, 0.0, 6.058], [1.978, 0.0, 7.404], [1.978, 1.978, 8.75], [0.0, 1.978, 10.096], [0.0, 3.957, 0.673], [1.978, 3.957, 2.019], [1.978, 5.935, 3.365], [0.0, 5.935, 4.712], [0.0, 3.957, 6.058], [1.978, 3.957, 7.404], [1.978, 5.935, 8.75], [0.0, 5.935, 10.096], [3.957, 0.0, 0.673], [5.935, 0.0, 2.019], [5.935, 1.978, 3.365], [3.957, 1.978, 4.712], [3.957, 0.0, 6.058], [5.935, 0.0, 7.404], [5.935, 1.978, 8.75], [3.957, 1.978, 10.096], [3.957, 3.957, 0.673], [5.935, 3.957, 2.019], [5.935, 5.935, 3.365], [3.957, 5.935, 4.712], [3.957, 3.957, 6.058], [5.935, 3.957, 7.404], [5.935, 5.935, 8.75], [3.957, 5.935, 10.096]]}, "structure_after_relaxing": {"cell_A": [[7.914, 0.0, 0.0], [0.0, 7.914, 0.0], [0.0, 0.0, 10.783]], "symbols": ["Si", "Si", "Si", "Ge", "Ge", "Si", "Si", "Si", "Si", "Si", "Si", "Si", "Ge", "Si", "Ge", "Si", "Si", "Si", "Si", "Si", "Ge", "Si", "Si", "Si", "Si", "Ge", "Ge", "Si", "Si", "Ge", "Si", "Si"], "positions_A": [[0.003, 0.008, 0.68], [1.986, -0.003, 2.011], [2.006, 1.978, 3.327], [0.003, 1.969, 4.67], [0.005, -0.021, 6.095], [1.983, 0.024, 7.445], [1.983, 1.977, 8.771], [0.01, 1.976, 10.109], [0.023, 3.951, 0.653], [1.982, 3.96, 2.003], [1.982, 5.936, 3.349], [0.032, 5.942, 4.699], [0.027, 3.975, 6.064], [2.007, 3.932, 7.422], [1.988, 5.936, 8.778], [-0.017, 5.939, 10.136], [3.953, 0.004, 0.675], [5.927, 0.025, 1.999], [5.906, 1.957, 3.354], [3.952, 1.996, 4.691], [3.952, 0.007, 6.072], [5.931, -0.003, 7.46], [5.932, 1.958, 8.796], [3.948, 1.972, 10.114], [3.933, 3.954, 0.648], [5.932, 3.931, 1.99], [5.931, 5.957, 3.377], [3.924, 5.918, 4.719], [3.932, 3.951, 6.044], [5.906, 3.961, 7.439], [5.929, 5.957, 8.804], [3.976, 5.943, 10.141]]}}, "second_layer": {"material": "Si0.21875Ge0.78125", "cell": "one special quasirandom structure of 32 atoms", "unstrained_a_by_Vegards_law_A": 5.602, "mean_strain_in_plane_percent": -0.11, "strain_along_growth_axis_percent": -0.06, "mean_tensile_stress_in_plane_GPa": -0.0, "mean_bond_lengths_A": {"Ge–Ge": 2.441, "Si–Ge": 2.4, "Si–Si": 2.369}, "band_gap_eV": {"HSE06": 1.018, "HSE06 with spin–orbit coupling": 0.938}, "HSE06_valleys_above_conduction_edge_eV": {"Δ": [0.01, 0.01, 0.0], "L": [0.07, 0.06, 0.06, 0.04], "X": [0.13, 0.13, 0.09], "Γ": [0.59]}, "splitting_of_top_two_valence_bands_from_its_parents_under_this_strain_eV": 0.011, "small_cells_own_highest_level_above_the_valence_edge_eV": 0.001, "structure_before_relaxing": {"cell_A": [[7.914, 0.0, 0.0], [0.0, 7.914, 0.0], [0.0, 0.0, 11.215]], "symbols": ["Ge", "Si", "Ge", "Si", "Ge", "Si", "Ge", "Si", "Ge", "Ge", "Si", "Ge", "Ge", "Ge", "Ge", "Ge", "Si", "Si", "Ge", "Ge", "Ge", "Ge", "Ge", "Ge", "Ge", "Ge", "Ge", "Ge", "Ge", "Ge", "Ge", "Ge"], "positions_A": [[0.0, 0.0, 0.701], [1.978, 0.0, 2.103], [1.978, 1.978, 3.505], [0.0, 1.978, 4.907], [0.0, 0.0, 6.309], [1.978, 0.0, 7.711], [1.978, 1.978, 9.112], [0.0, 1.978, 10.514], [0.0, 3.957, 0.701], [1.978, 3.957, 2.103], [1.978, 5.935, 3.505], [0.0, 5.935, 4.907], [0.0, 3.957, 6.309], [1.978, 3.957, 7.711], [1.978, 5.935, 9.112], [0.0, 5.935, 10.514], [3.957, 0.0, 0.701], [5.935, 0.0, 2.103], [5.935, 1.978, 3.505], [3.957, 1.978, 4.907], [3.957, 0.0, 6.309], [5.935, 0.0, 7.711], [5.935, 1.978, 9.112], [3.957, 1.978, 10.514], [3.957, 3.957, 0.701], [5.935, 3.957, 2.103], [5.935, 5.935, 3.505], [3.957, 5.935, 4.907], [3.957, 3.957, 6.309], [5.935, 3.957, 7.711], [5.935, 5.935, 9.112], [3.957, 5.935, 10.514]]}, "structure_after_relaxing": {"cell_A": [[7.914, 0.0, 0.0], [0.0, 7.914, 0.0], [0.0, 0.0, 11.197]], "symbols": ["Ge", "Si", "Ge", "Si", "Ge", "Si", "Ge", "Si", "Ge", "Ge", "Si", "Ge", "Ge", "Ge", "Ge", "Ge", "Si", "Si", "Ge", "Ge", "Ge", "Ge", "Ge", "Ge", "Ge", "Ge", "Ge", "Ge", "Ge", "Ge", "Ge", "Ge"], "positions_A": [[0.004, 0.023, 0.729], [1.996, -0.017, 2.1], [1.955, 1.947, 3.493], [0.005, 1.962, 4.886], [0.032, 0.024, 6.292], [1.971, 0.008, 7.699], [1.955, 1.942, 9.11], [0.009, 1.964, 10.51], [0.01, 3.933, 0.676], [1.97, 3.978, 2.123], [1.977, 5.968, 3.467], [0.03, 5.953, 4.864], [0.004, 3.934, 6.256], [1.973, 3.947, 7.703], [1.978, 5.969, 9.08], [0.005, 5.949, 10.503], [3.953, 0.001, 0.755], [5.918, 0.007, 2.078], [5.959, 1.94, 3.499], [3.953, 1.967, 4.893], [3.927, 0.001, 6.322], [5.945, 0.006, 7.693], [5.959, 1.971, 9.135], [3.948, 1.94, 10.533], [3.948, 3.956, 0.707], [5.945, 3.947, 2.099], [5.936, 5.969, 3.469], [3.927, 5.949, 4.87], [3.952, 3.958, 6.286], [5.94, 3.952, 7.698], [5.935, 5.944, 9.104], [3.952, 5.974, 10.526]]}}, "superlattice_before_relaxing": {"cell_A": [[7.914, 0.0, 0.0], [0.0, 7.914, 0.0], [0.0, 0.0, 32.971]], "symbols": ["Si", "Si", "Si", "Ge", "Ge", "Si", "Si", "Si", "Si", "Si", "Si", "Si", "Ge", "Si", "Ge", "Si", "Si", "Si", "Si", "Si", "Ge", "Si", "Si", "Si", "Si", "Ge", "Ge", "Si", "Si", "Ge", "Si", "Si", "Si", "Si", "Si", "Ge", "Si", "Si", "Si", "Si", "Si", "Si", "Si", "Si", "Si", "Ge", "Ge", "Si", "Ge", "Si", "Ge", "Si", "Ge", "Si", "Ge", "Si", "Ge", "Ge", "Si", "Ge", "Ge", "Ge", "Ge", "Ge", "Si", "Si", "Ge", "Ge", "Ge", "Ge", "Ge", "Ge", "Ge", "Ge", "Ge", "Ge", "Ge", "Ge", "Ge", "Ge", "Ge", "Si", "Ge", "Si", "Ge", "Ge", "Si", "Ge", "Si", "Si", "Ge", "Ge", "Ge", "Ge", "Ge", "Ge"], "positions_A": [[0.003, 0.008, 0.68], [1.986, 7.911, 2.011], [2.006, 1.978, 3.327], [0.003, 1.969, 4.67], [0.005, 7.893, 6.095], [1.983, 0.024, 7.445], [1.983, 1.977, 8.771], [0.01, 1.976, 10.109], [0.023, 3.951, 0.653], [1.982, 3.96, 2.003], [1.982, 5.936, 3.349], [0.032, 5.942, 4.699], [0.027, 3.975, 6.064], [2.007, 3.932, 7.422], [1.988, 5.936, 8.778], [7.897, 5.939, 10.136], [3.953, 0.004, 0.675], [5.927, 0.025, 1.999], [5.906, 1.957, 3.354], [3.952, 1.996, 4.691], [3.952, 0.007, 6.072], [5.931, 7.911, 7.46], [5.932, 1.958, 8.796], [3.948, 1.972, 10.114], [3.933, 3.954, 0.648], [5.932, 3.931, 1.99], [5.931, 5.957, 3.377], [3.924, 5.918, 4.719], [3.932, 3.951, 6.044], [5.906, 3.961, 7.439], [5.929, 5.957, 8.804], [3.976, 5.943, 10.141], [0.003, 0.008, 11.463], [1.986, 7.911, 12.794], [2.006, 1.978, 14.11], [0.003, 1.969, 15.454], [0.023, 3.951, 11.436], [1.982, 3.96, 12.787], [1.982, 5.936, 14.132], [0.032, 5.942, 15.482], [3.953, 0.004, 11.458], [5.927, 0.025, 12.782], [5.906, 1.957, 14.137], [3.952, 1.996, 15.475], [3.933, 3.954, 11.432], [5.932, 3.931, 12.774], [5.931, 5.957, 14.16], [3.924, 5.918, 15.502], [0.004, 0.023, 16.904], [1.996, 7.897, 18.275], [1.955, 1.947, 19.668], [0.005, 1.962, 21.061], [0.032, 0.024, 22.467], [1.971, 0.008, 23.874], [1.955, 1.942, 25.285], [0.009, 1.964, 26.685], [0.01, 3.933, 16.851], [1.97, 3.978, 18.299], [1.977, 5.968, 19.642], [0.03, 5.953, 21.039], [0.004, 3.934, 22.431], [1.973, 3.947, 23.878], [1.978, 5.969, 25.256], [0.005, 5.949, 26.678], [3.953, 0.001, 16.93], [5.918, 0.007, 18.253], [5.959, 1.94, 19.674], [3.953, 1.967, 21.068], [3.927, 0.001, 22.497], [5.945, 0.006, 23.868], [5.959, 1.971, 25.31], [3.948, 1.94, 26.708], [3.948, 3.956, 16.882], [5.945, 3.947, 18.274], [5.936, 5.969, 19.644], [3.927, 5.949, 21.045], [3.952, 3.958, 22.461], [5.94, 3.952, 23.873], [5.935, 5.944, 25.279], [3.952, 5.974, 26.701], [0.004, 0.023, 28.101], [1.996, 7.897, 29.472], [1.955, 1.947, 30.865], [0.005, 1.962, 32.258], [0.01, 3.933, 28.048], [1.97, 3.978, 29.496], [1.977, 5.968, 30.839], [0.03, 5.953, 32.236], [3.953, 0.001, 28.127], [5.918, 0.007, 29.451], [5.959, 1.94, 30.872], [3.953, 1.967, 32.265], [3.948, 3.956, 28.079], [5.945, 3.947, 29.471], [5.936, 5.969, 30.842], [3.927, 5.949, 32.242]]}, "superlattice_after_relaxing": {"cell_A": [[7.914, 0.0, 0.0], [0.0, 7.914, 0.0], [0.0, 0.0, 32.971]], "symbols": ["Si", "Si", "Si", "Ge", "Ge", "Si", "Si", "Si", "Si", "Si", "Si", "Si", "Ge", "Si", "Ge", "Si", "Si", "Si", "Si", "Si", "Ge", "Si", "Si", "Si", "Si", "Ge", "Ge", "Si", "Si", "Ge", "Si", "Si", "Si", "Si", "Si", "Ge", "Si", "Si", "Si", "Si", "Si", "Si", "Si", "Si", "Si", "Ge", "Ge", "Si", "Ge", "Si", "Ge", "Si", "Ge", "Si", "Ge", "Si", "Ge", "Ge", "Si", "Ge", "Ge", "Ge", "Ge", "Ge", "Si", "Si", "Ge", "Ge", "Ge", "Ge", "Ge", "Ge", "Ge", "Ge", "Ge", "Ge", "Ge", "Ge", "Ge", "Ge", "Ge", "Si", "Ge", "Si", "Ge", "Ge", "Si", "Ge", "Si", "Si", "Ge", "Ge", "Ge", "Ge", "Ge", "Ge"], "positions_A": [[0.007, 0.027, 0.686], [1.985, 7.914, 2.017], [2.009, 1.98, 3.329], [-0.002, 1.971, 4.664], [0.002, 7.896, 6.096], [1.983, 0.026, 7.447], [1.983, 1.981, 8.774], [0.011, 1.981, 10.114], [0.035, 3.934, 0.625], [1.977, 3.958, 2.0], [1.977, 5.935, 3.348], [0.032, 5.942, 4.703], [0.026, 3.974, 6.066], [2.008, 3.932, 7.422], [1.988, 5.934, 8.782], [7.897, 5.935, 10.144], [3.949, -0.009, 0.685], [5.927, 0.017, 1.994], [5.903, 1.963, 3.335], [3.956, 2.0, 4.688], [3.954, 0.008, 6.071], [5.931, 7.911, 7.466], [5.932, 1.96, 8.801], [3.947, 1.973, 10.118], [3.921, 3.968, 0.644], [5.936, 3.941, 1.964], [5.936, 5.954, 3.375], [3.924, 5.917, 4.714], [3.933, 3.952, 6.044], [5.905, 3.962, 7.442], [5.929, 5.956, 8.811], [3.977, 5.941, 10.148], [0.005, 0.009, 11.458], [1.982, 7.911, 12.792], [2.009, 1.967, 14.118], [0.014, 1.961, 15.474], [0.023, 3.949, 11.458], [1.989, 3.959, 12.805], [1.986, 5.946, 14.141], [0.03, 5.95, 15.482], [3.953, 0.005, 11.46], [5.932, 0.029, 12.775], [5.907, 1.939, 14.159], [3.945, 1.936, 15.494], [3.935, 3.952, 11.442], [5.926, 3.926, 12.8], [5.929, 5.975, 14.163], [3.928, 5.973, 15.515], [0.017, -0.033, 16.902], [2.006, 7.892, 18.268], [1.955, 1.949, 19.651], [0.002, 1.962, 21.042], [0.032, 0.024, 22.453], [1.969, 0.009, 23.868], [1.952, 1.94, 25.285], [0.009, 1.964, 26.689], [0.009, 3.986, 16.846], [1.981, 3.98, 18.278], [1.991, 5.964, 19.634], [0.029, 5.952, 21.019], [0.003, 3.933, 22.417], [1.971, 3.945, 23.873], [1.977, 5.97, 25.254], [0.004, 5.949, 26.682], [3.941, 0.002, 16.885], [5.91, -0.003, 18.224], [5.959, 1.938, 19.643], [3.955, 1.966, 21.05], [3.927, 0.006, 22.491], [5.946, 0.007, 23.863], [5.96, 1.97, 25.311], [3.947, 1.94, 26.712], [3.948, 3.951, 16.831], [5.934, 3.957, 18.252], [5.922, 5.972, 19.634], [3.926, 5.948, 21.049], [3.954, 3.952, 22.457], [5.942, 3.95, 23.869], [5.937, 5.944, 25.276], [3.953, 5.974, 26.704], [0.0, 0.025, 28.108], [1.995, 7.897, 29.474], [1.955, 1.938, 30.876], [0.01, 1.959, 32.283], [0.012, 3.932, 28.055], [1.967, 3.978, 29.512], [1.972, 5.977, 30.849], [0.031, 5.959, 32.266], [3.955, 0.001, 28.134], [5.918, 0.009, 29.468], [5.957, 1.946, 30.892], [3.945, 1.966, 32.291], [3.945, 3.957, 28.088], [5.946, 3.945, 29.479], [5.941, 5.965, 30.853], [3.925, 5.95, 32.249]]}, "run_times": ["r²SCAN+rVV10 relaxation of a strained layer in VASP, 2 runs (32 atoms): 1,113 to 1,466 s each on 16 vCPUs (AMD EPYC).", "r²SCAN and HSE06 levels of a strained layer in VASP, 2 runs (32 atoms): 810 to 3,277 s each on 16 vCPUs (AMD EPYC).", "r²SCAN levels of a strained layer, without and with spin–orbit coupling, in VASP, 2 runs (32 atoms): 360 to 566 s each on 16 vCPUs (AMD EPYC, Intel Xeon).", "r²SCAN relaxation of the superlattice in VASP (96 atoms): 550 s on 60 vCPUs (Intel Xeon)."]}